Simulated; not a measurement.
{"formula": "K2LaPaSe4", "space_group": "P2/m", "property": "Bader charges", "method": {"name": "r²SCAN+rVV10, with Bader's analysis of the density", "program": "our DFT code", "known_error": "In our tests on over 100 crystals, our DFT code's and VASP's mean charges of an element differed by 0.01 e in the median, and by about 0.3 e at most, in perchlorates, where our DFT code's match a calculation with all the electrons."}, "notes": ["A Bader charge is not an oxidation state: in a salt it's usually smaller, and in an alloy it also counts how the atoms share the space.", "Our own script averages the atoms' charges, and gives any maximum of the density on a bond between two like atoms of a non-metal or metalloid to those atoms.", "Electrons between the atoms, as in an electride, count as an atom's unless the density has a maximum there.", "The values leave out spin–orbit coupling.", "The remaining notes are on the crystal's structure and ground state.", "Few compounds of Pa have been made, so a missing competing phase is likelier than usual.", "A partly filled 5f shell has several states in r²SCAN, and a calculation can end in one that is up to 0.1 eV per atom above the lowest, with another gap and another ranking of the magnetic orders.", "r²SCAN puts the filled 5f levels of protactinium too high and the empty ones too low, which can close a gap, and then makes its magnetic order unreliable.", "r²SCAN+rVV10 can give a metal moments that are too large, or that the real one lacks, and can choose the wrong order."], "caution": "The crystal's structure or ground state is in some doubt; see the notes after the results.", "values": {"mean_charges_e": {"K": 0.79, "La": 1.8, "Pa": 1.94, "Se": -1.33}, "mean_basin_volumes_Å3": {"K": 21.4, "La": 22.4, "Pa": 23.4, "Se": 39.1}}, "structure": {"cell": {"a": 7.504, "b": 4.299, "c": 7.989, "beta": 108.1}, "sites": [["K", "1a", 0, 0, 0], ["K", "1e", 0.5, 0.5, 0], ["La", "1f", 0, 0.5, 0.5], ["Pa", "1g", 0.5, 0, 0.5], ["Se", "2m", 0.2477, 0, 0.7179], ["Se", "2n", 0.2691, 0.5, 0.2852]], "relaxed_in": "r²SCAN+rVV10", "starting_structure": "a calculated one from the Alexandria database"}, "ground_state": {"method": "r²SCAN+rVV10", "program": "our DFT code", "energy_above_hull_meV_per_atom": 31, "magnetic_order": "ferromagnetic", "kind_of_order_is_decided_in_this_method": false}, "notes_on_the_results": {"notes": ["The remaining notes are on the crystal's structure and ground state.", "The ground state's moments on protactinium are the spins alone, without the orbital moments that spin–orbit coupling brings. The real moments on protactinium, and their order, may be quite different, or they may vanish.", "The magnetic order is undecided, since the states that were compared may fill their orbitals differently.", "Spin–orbit coupling takes the ground state's density of states at the Fermi level from 0.34 to 0.49 per eV per atom."]}, "run_times": {"this_property": ["Our DFT code, r²SCAN+rVV10 single point with Bader charges (8 atoms, 360 k-points, spin-polarised): 76 s on 16 vCPUs (Intel Xeon)."]}}